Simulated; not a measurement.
{"formula": "Eu2(CN2)F2", "space_group": "P-3m1", "property": "orbital make-up of the electronic states", "method": {"name": "r²SCAN, with Löwdin's projections of the states", "program": "our DFT code", "known_error": "In our tests on 61 crystals, our DFT code and VASP agreed within 0.05 eV on a centre and 1 point on a share nine times in ten, but another choice of orbitals often changes a share by 10 to 60% of itself, and typically moves a centre by 0.1 eV, or by 0.3 for an early metal's d and 0.7 for a metal's p."}, "notes": ["Our DFT code projects the states on free atoms' orbitals, made orthogonal by Löwdin's method, and our own script averages over energy, so counts and shares are approximate.", "A shell's centre is the mean energy of the middle 80% of its filled states, over all its element's atoms, and its marks are the means around their 10% and 90% points. Its count includes its share of the bonds, so a formally empty shell has one too.", "What a shell has below the lowest energy that is counted, as in the 2s bands of N, O and F, is left out, so its count can be short.", "Energies are from the valence-band top, and states are counted down to −12 eV. A shell may have gaps between its marks, so its centre is a mean and needn't be a level. Weight in a distant band can pull a mark far out, and the centre too.", "The shares of the highest filled and the lowest empty state are means over any states that are degenerate with them. Those within 0.3 eV can differ, since a flatter band nearby can outweigh that state.", "The d shell of Eu is wide enough to take in part of the neighbours' states, so its weight in the filled states can be too high.", "These states are calculated without spin–orbit coupling, which would split Eu 4f.", "The remaining notes are on the crystal's structure and ground state.", "r²SCAN can make the volume of a compound of divalent Eu 5% too small.", "r²SCAN puts europium's filled 4f states too high, so the real gap may be much wider than r²SCAN's.", "r²SCAN can choose the wrong magnetic order, or give one to a crystal that really has none."], "caution": "Some of these results are doubtful; see the notes after them.", "values": {"filled_shells": {"Eu 5d": {"electrons_per_atom": 0.7, "centre_eV": -7.28, "lower_mark_eV": -8.8, "upper_mark_eV": -3.2}, "Eu 4f": {"electrons_per_atom": 7.0, "centre_eV": -0.16, "lower_mark_eV": -0.3, "upper_mark_eV": 0.0}, "C 2p": {"electrons_per_atom": 1.9, "centre_eV": -7.77, "lower_mark_eV": -8.3, "upper_mark_eV": -7.3}, "N 2p": {"electrons_per_atom": 3.9, "centre_eV": -6.1, "lower_mark_eV": -8.7, "upper_mark_eV": -3.9}, "F 2p": {"electrons_per_atom": 5.5, "centre_eV": -7.77, "lower_mark_eV": -8.4, "upper_mark_eV": -7.2}}, "shares_within_0.3_eV_of_the_valence_band_top_percent": {"Eu 4f": 98, "Eu 5d": 1}, "shares_within_0.3_eV_of_the_conduction_band_bottom_percent": {"Eu 4f": 16, "Eu 5d": 15, "F 2p": 1, "the rest": 67}, "shares_of_the_highest_filled_state_percent": {"Eu 4f": 97, "F 2p": 1, "the rest": 1}, "shares_of_the_lowest_empty_state_percent": {"Eu 4f": 37, "Eu 5d": 8, "F 2p": 2, "the rest": 53}, "other_spins_edge_below_the_valence_band_top_eV": 3.8, "other_spins_edge_above_the_conduction_band_bottom_eV": 0.15, "top_and_bottom_have_opposite_spins": false}, "structure": {"cell": {"a": 4.012, "c": 8.296}, "sites": [["Eu", "2d", "1/3", "2/3", 0.2945], ["C", "1a", 0, 0, 0], ["N", "2c", 0, 0, 0.1486], ["F", "2d", "1/3", "2/3", 0.5948]], "relaxed_in": "r²SCAN", "starting_structure": "a calculated one, made by putting other elements into a structure from the Materials Project or the Crystallography Open Database and relaxing it with the learned potential PET-OMat"}, "ground_state": {"method": "r²SCAN", "program": "our DFT code", "energy_above_hull_meV_per_atom": 13, "magnetic_order": "ferromagnetic", "kind_of_order_is_decided_in_this_method": false}, "notes_on_the_results": {"notes": ["The rest of the states lies in shells that aren't named, such as most elements' outer s, or in no orbital, as between the atoms. At the conduction-band bottom it is so large that the named shells are a poor description. Most metals' empty p shells aren't projected on, so their neighbours' counts and shares take in part of that weight.", "The remaining notes are on the crystal's structure and ground state.", "The magnetic order is undecided, since the lowest states are too close to rank with confidence."]}, "run_times": {"this_property": ["Our DFT code, r²SCAN single point with density of states (7 atoms, 324 k-points, 1,792-point k-mesh for the density of states, spin-polarised): 14 s on 16 vCPUs (AMD EPYC)."]}}